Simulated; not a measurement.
{"formula": "Rb2Np2S5", "space_group": "Cmce", "property": "magnetic ground state among collinear orders", "method": {"name": "r²SCAN+rVV10", "program": "dft", "known_error": "On compounds of Ce, Yb and the actinides in our tests, it told rightly whether a magnet has a net moment or is an antiferromagnet in 29 of 41, and gave moments to 30 of 43 that have no magnetic order."}, "notes": ["The moments are spins alone, and a site's is that within a sphere whose radius is about 0.4 of its atom's shortest bond.", "A label such as S1 counts that element's sites, in the structure's order.", "The values with spin–orbit coupling rest on a further run, with no atom moved and the spins started along c. All the others leave it out. A small change in an actinide's spin doesn't show that the coupling matters little.", "The polarisation is averaged over about 0.1 eV.", "A partly filled 5f shell has several states in r²SCAN, and a calculation can end in one that is up to 0.1 eV per atom above the lowest, with another gap and another ranking of the magnetic orders.", "The moments on neptunium are the spins alone, without the orbital moment, which opposes the spin and is usually as large or larger. The real moments on neptunium, and their order, may be quite different, or they may vanish.", "r²SCAN+rVV10 can give a metal moments that are too large, or that the real one lacks, and can choose the wrong order."], "caution": "Some of these results are doubtful; see the notes after them.", "values": {"magnetic_order": "ferromagnetic", "kind_of_order_is_decided_in_this_method": false, "net_moment_μB_per_formula_unit": 6.0, "magnetisation_T": 0.3, "site_moments_μB": {"Np": 2.97, "S1": -0.1, "S2": -0.09}, "spin_polarisation_at_fermi_level_percent": 100, "whole_band_gap_of_the_insulating_spin_eV": 1.52, "with_spin_orbit": {"sizes_of_spin_moments_μB": {"Np": 2.79}, "net_spin_moment_μB_per_formula_unit": 5.74}, "without_it_on_the_same_k_points": {"sizes_of_spin_moments_μB": {"Np": 2.97}, "net_spin_moment_μB_per_formula_unit": 6.0}, "list_of_orders": [{"order": "parallel spins", "energy_meV_per_magnetic_atom": 0}, {"order": "spins opposed in none of the Np–Np pairs at 3.51 Å, none at 4.06 Å, none at 5.74 Å and all at 8.01 Å", "energy_meV_per_magnetic_atom": 0.0}, {"order": "spins opposed in none of the Np–Np pairs at 3.51 Å, half at 4.06 Å, all at 5.74 Å and half at 8.01 Å", "energy_meV_per_magnetic_atom": 13.6}, {"order": "spins opposed in half of the Np–Np pairs at 3.51 Å, 3/4 at 4.06 Å, half at 5.74 Å and 1/4 at 8.01 Å", "energy_meV_per_magnetic_atom": 26}]}, "structure": {"cell": {"a": 15.782, "b": 7.658, "c": 7.662}, "sites": [["Rb", "8d", 0.2076, 0, 0], ["Np", "8f", 0, 0.1617, 0.3381], ["S", "4a", 0, 0, 0], ["S", "16g", 0.107, 0.1441, 0.6439]], "relaxed_in": "r²SCAN+rVV10", "starting_structure": "a calculated one from the Open Quantum Materials Database"}, "ground_state": {"method": "r²SCAN+rVV10", "program": "dft", "energy_above_hull_meV_per_atom": 38}, "notes_on_the_results": {"notes": ["By their coarse meshes of k-points, the list's energies can be several meV off.", "The magnetic order is undecided, since the lowest states are too close to rank with confidence. One of them has opposed spins and no net moment, and the values are for another. The pairs that S bridges at over 140° are Np–S–Np at 5.74 Å (180°).", "This is the lowest state found from 13 collinear starts. The list's distances and energies, per Np, are from rougher runs with fewer k-points, on the structure relaxed from parallel spins. With the full k-points, and relaxed only where that promised a gain, the best other state lies within 0.1 meV per Np of it. The list leaves out further states, from +26 up.", "It is a half-metal, with its gap in the minority spin. r²SCAN puts the filled 5f levels of neptunium too high and the empty ones too low, which can close a gap, and then makes its magnetic order and spin polarisation unreliable.", "The ground state's bands, in r²SCAN+rVV10, touch or overlap only slightly, and that functional can close a real gap."]}}